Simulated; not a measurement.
{"formula": "Zr3Zn4Al2", "space_group": "C2/m", "property": "Bader charges", "method": {"name": "r²SCAN, with Bader's analysis of the density", "program": "our DFT code", "known_error": "In our tests on over 100 crystals, our DFT code's and VASP's mean charges of an element differed by 0.01 e in the median, and by about 0.3 e at most, in perchlorates, where our DFT code's match a calculation with all the electrons."}, "notes": ["Sites are numbered by element in the order of the structure's list, and are given only where an element's atoms differ by 0.05 e or more.", "A Bader charge is not an oxidation state: in a salt it's usually smaller, and in an alloy it also counts how the atoms share the space.", "Our own script averages the atoms' charges, and gives any maximum of the density on a bond between two like atoms of a non-metal or metalloid to those atoms.", "Electrons between the atoms, as in an electride, count as an atom's unless the density has a maximum there."], "values": {"mean_charges_e": {"Zr": 1.28, "Zn": -1.1, "Al": 0.28}, "charges_of_unlike_sites_e": {"Zn1": -1.26, "Zn2": -0.95}, "mean_basin_volumes_Å3": {"Zr": 16.0, "Zn": 19.5, "Al": 14.9}}, "structure": {"cell": {"a": 9.88, "b": 4.302, "c": 8.132, "beta": 115.59}, "sites": [["Zr", "2a", 0, 0, 0], ["Zr", "4i", 0.3345, 0, 0.3317], ["Zn", "4i", 0.0586, 0, 0.3939], ["Zn", "4i", 0.2803, 0, 0.9494], ["Al", "4i", 0.388, 0, 0.7222]], "relaxed_in": "r²SCAN", "starting_structure": "a calculated one from the Alexandria database"}, "ground_state": {"method": "r²SCAN", "program": "our DFT code", "energy_above_hull_meV_per_atom": 12, "magnetic_order": "none"}, "run_times": {"this_property": ["Our DFT code, r²SCAN single point with Bader charges (9 atoms, 576 k-points): 13 s on 16 vCPUs (AMD EPYC)."]}}